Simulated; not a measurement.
{"formula": "C22H24O16Pr2", "space_group": "P-1", "property": "electric field gradients and quadrupole couplings", "method": {"name": "r²SCAN+rVV10", "program": "our DFT code", "known_error": "In our tests on 74 crystals, 83 quadrupole couplings of various elements lay typically 10% from the measured ones, and within 25% four times in five, though small ones can be far off."}, "notes": ["The gradients are for atoms at rest. Vzz is the tensor's principal value of largest size. A coupling is the size of eQVzz/h, for the isotope's tabulated quadrupole moment Q (Stone, IAEA, INDC(NDS)-0833, 2021). A site's number counts its element's sites in the structure's order.", "Our tests had no ²H. Where water or a CH₃, NH₃ or NH₄ group turns, a measured coupling is an average, and can be far smaller.", "Any hyperfine field from the 4f moments of Pr is left out.", "The remaining notes are on the crystal's structure and ground state.", "Pr is calculated as trivalent, with its 4f electrons held in the core, so their moment and levels are left out. Its PAW file is pslibrary's, regenerated with an added f projector that was set by agreement with VASP.", "Pr's filled 4f level can really lie above the anions' bands, and narrow the gap greatly.", "The gap in r²SCAN+rVV10 is usually too narrow, unless a real 4f level lies inside it."], "caution": "Some of these results are doubtful; see the notes after them.", "structure": {"cell": {"a": 6.961, "b": 9.905, "c": 10.715, "alpha": 97.22, "beta": 110.5, "gamma": 105.23}, "sites": [["Pr", "2i", 0.2544, 0.4106, 0.0721], ["H", "2i", 0.0371, 0.6658, 0.6965], ["H", "2i", 0.1075, 0.8637, 0.01], ["H", "2i", 0.0336, 0.8644, 0.2906], ["H", "2i", 0.107, 0.3975, 0.5696], ["H", "2i", 0.1452, 0.5868, 0.4386], ["H", "2i", 0.2224, 0.7709, 0.1054], ["H", "2i", 0.1866, 0.831, 0.5276], ["H", "2i", 0.2919, 0.658, 0.6991], ["H", "2i", 0.2438, 0.1193, 0.9252], ["H", "2i", 0.431, 0.2384, 0.9079], ["H", "2i", 0.3621, 0.3194, 0.4451], ["H", "2i", 0.4138, 0.0417, 0.7229], ["C", "2i", 0.0145, 0.4721, 0.5649], ["C", "2i", 0.1053, 0.1249, 0.2148], ["C", "2i", 0.1345, 0.5956, 0.6961], ["C", "2i", 0.1365, 0.9563, 0.3768], ["C", "2i", 0.1737, 0.5367, 0.8221], ["C", "2i", 0.1878, 0.0941, 0.3532], ["C", "2i", 0.2224, 0.9381, 0.5094], ["C", "2i", 0.3205, 0.2123, 0.463], ["C", "2i", 0.3511, 0.0565, 0.6195], ["C", "2i", 0.3982, 0.1948, 0.5963], ["C", "2i", 0.4736, 0.6738, 0.2909], ["O", "2i", 0.075, 0.9523, 0.8774], ["O", "2i", 0.0363, 0.5157, 0.8764], ["O", "2i", 0.0884, 0.7939, 0.0667], ["O", "2i", 0.2264, 0.2376, 0.2016], ["O", "2i", 0.3505, 0.2176, 0.966], ["O", "2i", 0.3425, 0.5016, 0.8727], ["O", "2i", 0.4042, 0.6854, 0.1658], ["O", "2i", 0.4363, 0.5519, 0.3169]], "relaxed_in": "r²SCAN+rVV10", "starting_structure": "a measured one from the Crystallography Open Database"}, "values": {"sites": {"Pr": {"Vzz_1e21_V_per_m2": null}, "H1": {"Vzz_1e21_V_per_m2": 2.75, "asymmetry": 0.03, "isotope": "2H", "quadrupole_coupling_size_MHz": 0.19, "highest_NQR_line_MHz": 0.144}, "H2": {"Vzz_1e21_V_per_m2": 3.06, "asymmetry": 0.13, "isotope": "2H", "quadrupole_coupling_size_MHz": 0.211, "highest_NQR_line_MHz": 0.165}, "H3": {"Vzz_1e21_V_per_m2": 2.84, "asymmetry": 0.05, "isotope": "2H", "quadrupole_coupling_size_MHz": 0.196, "highest_NQR_line_MHz": 0.15}, "H4": {"Vzz_1e21_V_per_m2": 2.69, "asymmetry": 0.04, "isotope": "2H", "quadrupole_coupling_size_MHz": 0.186, "highest_NQR_line_MHz": 0.141}, "H5": {"Vzz_1e21_V_per_m2": 2.68, "asymmetry": 0.03, "isotope": "2H", "quadrupole_coupling_size_MHz": 0.185, "highest_NQR_line_MHz": 0.14}, "H6": {"Vzz_1e21_V_per_m2": 3.46, "asymmetry": 0.11, "isotope": "2H", "quadrupole_coupling_size_MHz": 0.239, "highest_NQR_line_MHz": 0.186}, "H7": {"Vzz_1e21_V_per_m2": 2.92, "asymmetry": 0.07, "isotope": "2H", "quadrupole_coupling_size_MHz": 0.202, "highest_NQR_line_MHz": 0.155}, "H8": {"Vzz_1e21_V_per_m2": 2.68, "asymmetry": 0.04, "isotope": "2H", "quadrupole_coupling_size_MHz": 0.185, "highest_NQR_line_MHz": 0.141}, "H9": {"Vzz_1e21_V_per_m2": 3.06, "asymmetry": 0.13, "isotope": "2H", "quadrupole_coupling_size_MHz": 0.212, "highest_NQR_line_MHz": 0.166}, "H10": {"Vzz_1e21_V_per_m2": 3.43, "asymmetry": 0.13, "isotope": "2H", "quadrupole_coupling_size_MHz": 0.237, "highest_NQR_line_MHz": 0.185}, "H11": {"Vzz_1e21_V_per_m2": 2.79, "asymmetry": 0.03, "isotope": "2H", "quadrupole_coupling_size_MHz": 0.193, "highest_NQR_line_MHz": 0.146}, "H12": {"Vzz_1e21_V_per_m2": 2.87, "asymmetry": 0.05, "isotope": "2H", "quadrupole_coupling_size_MHz": 0.198, "highest_NQR_line_MHz": 0.151}, "C1": {"Vzz_1e21_V_per_m2": 1.11, "asymmetry": 0.82}, "C2": {"Vzz_1e21_V_per_m2": 3.76, "asymmetry": 0.39}, "C3": {"Vzz_1e21_V_per_m2": -1.02, "asymmetry": 0.71}, "C4": {"Vzz_1e21_V_per_m2": 3.57, "asymmetry": 0.06}, "C5": {"Vzz_1e21_V_per_m2": 4.36, "asymmetry": 0.54}, "C6": {"Vzz_1e21_V_per_m2": 2.48, "asymmetry": 0.41}, "C7": {"Vzz_1e21_V_per_m2": 2.87, "asymmetry": 0.08}, "C8": {"Vzz_1e21_V_per_m2": 3.8, "asymmetry": 0.08}, "C9": {"Vzz_1e21_V_per_m2": 3.44, "asymmetry": 0.11}, "C10": {"Vzz_1e21_V_per_m2": 2.23, "asymmetry": 0.59}, "C11": {"Vzz_1e21_V_per_m2": 3.85, "asymmetry": 0.5}, "O1": {"Vzz_1e21_V_per_m2": -12.1, "asymmetry": 0.61, "Vzz_axis": "at 89° to its shortest bond (to C)", "isotope": "17O", "quadrupole_coupling_size_MHz": 7.49, "highest_NQR_line_MHz": 2.11}, "O2": {"Vzz_1e21_V_per_m2": -11.4, "asymmetry": 0.78, "Vzz_axis": "at 88° to its shortest bond (to C)", "isotope": "17O", "quadrupole_coupling_size_MHz": 7.09, "highest_NQR_line_MHz": 1.95}, "O3": {"Vzz_1e21_V_per_m2": -12.5, "asymmetry": 0.83, "Vzz_axis": "at 86° to the line to its nearest atom, an H", "isotope": "17O", "quadrupole_coupling_size_MHz": 7.71, "highest_NQR_line_MHz": 2.1}, "O4": {"Vzz_1e21_V_per_m2": -12.7, "asymmetry": 0.69, "Vzz_axis": "at 88° to its shortest bond (to C)", "isotope": "17O", "quadrupole_coupling_size_MHz": 7.87, "highest_NQR_line_MHz": 2.19}, "O5": {"Vzz_1e21_V_per_m2": -12.5, "asymmetry": 0.78, "Vzz_axis": "at 87° to the line to its nearest atom, an H", "isotope": "17O", "quadrupole_coupling_size_MHz": 7.71, "highest_NQR_line_MHz": 2.11}, "O6": {"Vzz_1e21_V_per_m2": -11.4, "asymmetry": 0.77, "Vzz_axis": "at 89° to its shortest bond (to C)", "isotope": "17O", "quadrupole_coupling_size_MHz": 7.08, "highest_NQR_line_MHz": 1.95}, "O7": {"Vzz_1e21_V_per_m2": -10.7, "asymmetry": 0.96, "Vzz_axis": "at 89° to its shortest bond (to C)", "isotope": "17O", "quadrupole_coupling_size_MHz": 6.62, "highest_NQR_line_MHz": 1.76}, "O8": {"Vzz_1e21_V_per_m2": -12.1, "asymmetry": 0.44, "Vzz_axis": "at 86° to its shortest bond (to C)", "isotope": "17O", "quadrupole_coupling_size_MHz": 7.51, "highest_NQR_line_MHz": 2.18}}}, "ground_state": {"method": "r²SCAN+rVV10", "program": "our DFT code", "energy_above_hull_meV_per_atom": 113, "magnetic_order_without_4f_moments": "none"}, "notes_on_the_results": {"notes": ["In 10²¹ V/m², Vzz comes out as −9.08 (asymmetry 0.78) at Pr. That isn't given as a value, since the 4f electrons are frozen as a round shell, which leaves out their own gradient.", "By Löwdin's projections, O3's p orbital along the axis of Vzz holds 1.91 electrons, and the two across it 1.58 each on average; O4's p orbital along the axis of Vzz holds 1.82 electrons, and the two across it 1.52 each on average; O5's p orbital along the axis of Vzz holds 1.93 electrons, and the two across it 1.58 each on average. These counts move charge from anions to cations, so they compare only between sites with like neighbours, and to about 0.03 electron. In our tests such counts followed large changes of a gradient, but not always those of about 10%.", "Where the asymmetry is near 1, Vzz's sign and axis say little.", "The remaining notes are on the crystal's structure and ground state.", "The crystal's relaxation moved far from the starting structure."]}, "run_times": {"this_property": ["Our DFT code, r²SCAN+rVV10 single point with electric field gradients (64 atoms, 72 k-points): 46 s on 16 vCPUs (AMD EPYC).", "Our DFT code, r²SCAN+rVV10 single point (64 atoms, 72 k-points): 79 s on 16 vCPUs (AMD EPYC).", "Together these used 33 vCPU-minutes."]}}